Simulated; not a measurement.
{"formula": "TaRu2Be", "space_group": "Fm-3m", "property": "relaxed structure and formation energy", "method": {"name": "r²SCAN", "program": "dft", "known_error": "On alloys and other crystals with few anions or none in our tests, it missed measured formation enthalpies by 0.05 eV per atom and volumes by 1.5% on average. Its competing phases and elements may have used any of our builds. Put on one zero, their energies agreed within 0.13 meV per atom in nine of ten, but about one magnetic run in fifty ended in another state."}, "notes": ["A learned potential took the relaxation's first steps, and DFT finished it. No distortion of lower symmetry was looked for, except any that an order of spins or orbitals brings, so the crystal may be unstable against one.", "The values with spin–orbit coupling rest on a further run, with no atom moved. All the others leave it out.", "The hull is built from a list of measured and predicted phases of these elements, in the same method. Most of those were relaxed by a learned potential and then loosely by DFT, which in a few left the potential's cell as it was.", "In our tests the cohesive energies of 22 transition metals missed by 0.4 eV per atom on average, and a compound carries its elements' errors in proportion.", "The states at the Fermi level are averaged over about 0.1 eV.", "The formation energy is relative to bcc Ta, hcp Ru and hcp Be.", "The relaxed crystal is itself among the listed phases, one from the Materials Project."], "caution": "Some of these results are doubtful; see the notes after them.", "structure": {"cell": {"a": 6.004}, "sites": [["Ta", "4a", 0, 0, 0], ["Ru", "8c", 0.25, 0.25, 0.25], ["Be", "4b", 0.5, 0.5, 0.5]], "relaxed_in": "r²SCAN", "before_relaxation": {"source": "a calculated one from the Materials Project", "space_group": "Fm-3m", "cell": {"a": 6.012}, "sites": [["Ta", "4a", 0, 0, 0], ["Ru", "8c", 0.25, 0.25, 0.25], ["Be", "4b", 0.5, 0.5, 0.5]]}}, "values": {"formation_energy_eV_per_atom": -0.412, "energy_above_hull_meV_per_atom": 64, "cohesive_energy_eV_per_atom": 6.5, "band_gap_eV": 0.0, "states_at_fermi_level_per_eV_per_atom": 0.76, "unenhanced_sommerfeld_coefficient_mJ_per_K2_per_mol_of_atoms": 1.8, "density_g_per_cm3": 12.04, "volume_Å3_per_atom": 13.53, "magnetic_order": "none", "formation_energy_with_spin_orbit_eV_per_atom": -0.415, "band_gap_with_spin_orbit_eV": 0.0, "states_at_fermi_level_with_spin_orbit_per_eV_per_atom": 0.78, "dimensions_of_bonding": 3, "is_polar": false, "nearest_neighbours_Å": {"Ru–Be": 2.6, "Ta–Ru": 2.6}, "neighbours": {"Ta": "8 Ru at 2.60 Å and 6 Be at 3.00 Å", "Ru": "4 Ta at 2.60 Å, 4 Be at 2.60 Å and 6 Ru at 3.00 Å", "Be": "8 Ru at 2.60 Å and 6 Ta at 3.00 Å"}, "lowest_mixture_of_other_formulas": [{"formula": "Ta3Ru5Be2", "space_group": "P4/mbm", "share_of_atoms": 0.833, "formation_energy_eV_per_atom": -0.5, "structure_is_from": "Alexandria"}, {"formula": "Ru2Be3", "space_group": "P4/mbm", "share_of_atoms": 0.139, "formation_energy_eV_per_atom": -0.425, "structure_is_from": "Alexandria"}, {"formula": "Ru", "share_of_atoms": 0.028}], "energy_above_that_mixture_meV_per_atom": 64}, "notes_on_the_results": {"notes": ["Another structure of this formula, one from OQMD in space group P4/mmm, lies 28 meV per atom below the crystal. That structure has a formation energy of −0.439 eV per atom and 13.4 Å³ per atom, and is listed with 4 atoms in its primitive cell. On its own mesh of k-points, that structure's gap is zero in r²SCAN.", "No lower state came from starting with parallel or opposed spins."]}, "run_times": {"relaxation_and_ground_state": ["The learned potential PET-MAD, first guess at the structure, which DFT may not use (4 atoms): 16 s on 4 vCPUs (AMD EPYC).", "r²SCAN single point, 16 runs: from 2 s (4 atoms, 9×9×9 k-mesh, light settings) to 8 s (8 atoms, 432 k-points, spin-polarised, light settings) on 4 vCPUs, summing to 85 s.", "r²SCAN relaxation, 2 runs (4 atoms): 5 s (9×9×9 k-mesh, 5 steps) and 6 s (16×16×16 k-mesh, 4 steps) on 4 vCPUs (Intel Xeon 6975P-C).", "r²SCAN single point with band energies (4 atoms, 9×9×9 k-mesh, bands at 145 k-points): 6 s on 4 vCPUs (Intel Xeon 6975P-C).", "r²SCAN single point with density of states (4 atoms, 14×14×14 k-mesh): 4 s on 4 vCPUs (Intel Xeon 6975P-C).", "r²SCAN+SOC single point with density of states (4 atoms, 14×14×14 k-mesh): 13 s on 4 vCPUs (Intel Xeon 6975P-C).", "Together these used 9.0 vCPU-minutes."]}}